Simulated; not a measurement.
{"formula": "MnIr3Al4", "space_group": "Pmmm", "property": "plasma frequency and Fermi velocity", "method": {"name": "r²SCAN", "program": "The DFT code and BoltzTraP2 26.3.1", "known_error": "In our tests on 28 metals, its plasma frequencies missed the measured ones by 13% in the median and were mostly too high, most of all in the magnets Fe and FeSn, at 1.7 and 2.6 times the measured."}, "notes": ["BoltzTraP2 interpolated the bands from 333 irreducible k-points. The sums over the Fermi surface are at 300 K, without spin–orbit coupling. The plasma frequency is Drude's, unscreened. All electrons are taken to have one mean free path λ, which isn't calculated. Correlations that make electrons heavier are left out.", "These are the figures of the magnetic order that is given, and can change much with that order.", "The remaining notes are on the crystal's structure and ground state.", "r²SCAN can give a metal moments that are too large, or that the real one lacks, and can choose the wrong order."], "values": {"plasma_frequency_eV": 4.29, "rms_fermi_velocity_1e5_m_per_s": 5.4, "resistivity_times_mean_free_path_1e-16_ohm_m2": 16.5, "lowest_plasma_frequency_eV": 3.3, "highest_plasma_frequency_eV": 5.14, "resistivity_times_mean_free_path_along_best_axis_1e-16_ohm_m2": 11.3, "resistivity_times_mean_free_path_along_worst_axis_1e-16_ohm_m2": 26.9, "spin_polarisation_of_current_percent": -6}, "structure": {"cell": {"a": 2.989, "b": 4.235, "c": 8.507}, "sites": [["Mn", "1a", 0, 0, 0], ["Ir", "1c", 0, 0, 0.5], ["Ir", "2r", 0, 0.5, 0.2488], ["Al", "1f", 0.5, 0.5, 0], ["Al", "1h", 0.5, 0.5, 0.5], ["Al", "2s", 0.5, 0, 0.2508]], "relaxed_in": "r²SCAN", "starting_structure": "a calculated one from the Alexandria database"}, "ground_state": {"method": "r²SCAN", "program": "dft", "energy_above_hull_meV_per_atom": 59, "magnetic_order": "ferromagnetic"}, "notes_on_the_results": {"notes": ["The plasma frequency is 5.14 eV along a, 4.24 along b and 3.30 along c, with a root mean square of 4.29.", "The resistivity times λ is 11.3 × 10⁻¹⁶ Ω m² along a, 17.9 along b and 26.9 along c, with a harmonic mean of 16.5.", "The mean plasma frequency is 2.94 eV for the majority spin and 3.13 eV for the minority spin, which add in squares. In these sums the two spins have 0.15 and 0.18 states per eV and atom, with root-mean-square velocities of 5.52 and 5.29 × 10⁵ m/s. With one relaxation time, the current's spin polarisation is 6%, in favour of the minority spin."]}, "run_times": {"this_property": ["r²SCAN single point with band energies, 3 runs (8 atoms, 840 k-points, spin-polarised): from 15 s (bands at 130 k-points) to 21 s (bands at 320 k-points) on 16 vCPUs (AMD EPYC), summing to 53 s.", "BoltzTraP2, band interpolation and Boltzmann transport, 2 runs (8 atoms): 16 s (11 bands, 333 irreducible k-points) and 17 s (12 bands, 130 irreducible k-points) on 4 vCPUs (Intel Xeon).", "Together these used 16 vCPU-minutes."]}}